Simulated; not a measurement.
{"formula": "MnFe2InC", "space_group": "C2/m", "property": "altermagnetism and spin splitting", "method": {"name": "r²SCAN", "program": "dft", "known_error": "Its classing of a given order agreed with a second analysis for all 137 antiferromagnets in our tests, so it is as sure as the calculated order and structure."}, "notes": ["The remaining notes are on the crystal's structure and ground state.", "r²SCAN puts the magnetic metals Cr, Fe and Co too low in energy beside many of their compounds, so one that has been made can seem unstable, most of all where that element is among its competing phases.", "r²SCAN can give a metal moments that are too large, or that the real one lacks, and can choose the wrong order."], "structure": {"cell": {"a": 5.741, "b": 5.453, "c": 4.045, "beta": 92.51}, "sites": [["Mn", "2a", 0, 0, 0], ["Fe", "4f", 0.25, 0.25, 0.5], ["In", "2b", 0, 0.5, 0], ["C", "2c", 0, 0, 0.5]], "relaxed_in": "r²SCAN", "starting_structure": "a calculated one from the Alexandria database"}, "values": {"is_altermagnet": false, "largest_spin_moment_within_a_sphere_μB": 2.9}, "ground_state": {"method": "r²SCAN", "program": "dft", "energy_above_hull_meV_per_atom": 68, "magnetic_order": "antiferromagnetic"}, "notes_on_the_results": {"notes": ["In the calculated order, spins are parallel out to 2.78 Å, and opposed in all of the Fe–Fe pairs at 2.87 Å and in all of the Fe–Mn pairs at 2.87 Å. The real crystal's pattern can be another.", "It isn't an altermagnet, since a translation takes one spin's atoms to the other's, which makes the two spins' bands the same at every k-point. None of the orders that were searched is one.", "The remaining notes are on the crystal's structure and ground state.", "The crystal's relaxation began in space group P4/mmm with 5 atoms in the primitive cell, and didn't keep that symmetry."]}}